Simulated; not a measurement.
{"formula": "NaBi3O4Br2", "space_group": "Amm2", "property": "relaxed structure and formation energy", "method": {"name": "r²SCAN", "program": "dft", "known_error": "On oxides and halides in our tests, it missed measured formation enthalpies by 0.07 eV per atom and volumes by 1% on average. Its competing phases and elements may have used any of our builds. Put on one zero, their energies agreed within 0.13 meV per atom in nine of ten, but about one magnetic run in fifty ended in another state."}, "notes": ["A learned potential took the relaxation's first steps, and DFT finished it. No distortion of lower symmetry was looked for, except any that an order of spins or orbitals brings, so the crystal may be unstable against one.", "The values with spin–orbit coupling rest on a further run, with no atom moved. All the others leave it out. In our tests on four compounds of Pb, formation energies lay 0.12 eV per atom below measured enthalpies on average without the coupling, and 0.03 below with it.", "The hull is built from a list of measured and predicted phases of these elements, in the same method. Most of those were relaxed by a learned potential and then loosely by DFT, which in a few left the potential's cell as it was.", "Without spin–orbit coupling, which lowers free atoms of Tl, Pb, Bi and Po, the cohesive energy is too high.", "A label such as Bi1 counts that element's sites, in the structure's order.", "The formation energy is relative to bcc Na, rhombohedral Bi, O₂ molecules and solid Br₂.", "Our list of phases has no other structure of this formula, so none was compared.", "The relaxed crystal is itself among the listed phases, one from the Materials Project.", "With spin–orbit coupling a gap in r²SCAN is usually too narrow, so it needn't be nearer the real one than the gap without."], "structure": {"cell": {"a": 5.561, "b": 5.571, "c": 12.694}, "sites": [["Na", "2a", 0, 0, 0], ["Bi", "2a", 0, 0, 0.3173], ["Bi", "2b", 0.5, 0, 0.4933], ["Bi", "2b", 0.5, 0, 0.818], ["O", "8f", 0.2579, 0.2414, 0.4026], ["Br", "2a", 0, 0, 0.6578], ["Br", "2b", 0.5, 0, 0.1485]], "relaxed_in": "r²SCAN", "before_relaxation": {"source": "a calculated one from the Materials Project", "space_group": "Amm2", "cell": {"a": 5.563, "b": 5.569, "c": 12.658}, "sites": [["Na", "2a", 0, 0, 0], ["Bi", "2a", 0, 0, 0.318], ["Bi", "2b", 0.5, 0, 0.4953], ["Bi", "2b", 0.5, 0, 0.8188], ["O", "8f", 0.2574, 0.2419, 0.4041], ["Br", "2a", 0, 0, 0.659], ["Br", "2b", 0.5, 0, 0.1505]]}}, "values": {"formation_energy_eV_per_atom": -1.428, "energy_above_hull_meV_per_atom": 0, "cohesive_energy_eV_per_atom": 3.62, "band_gap_eV": 2.71, "gap_is_direct": false, "least_direct_gap_eV": 3.1, "density_g_per_cm3": 7.38, "volume_Å3_per_atom": 19.66, "magnetic_order": "none", "formation_energy_with_spin_orbit_eV_per_atom": -1.296, "band_gap_with_spin_orbit_eV": 2.23, "least_direct_gap_with_spin_orbit_eV": 2.77, "dimensions_of_bonding": 3, "is_polar": true, "nearest_neighbours_Å": {"Bi–O": 2.22, "Na–O": 2.38, "Na–Br": 3.36}, "neighbours": {"Na": "4 O at 2.38 Å and 4 Br (2 at 3.36 and 2 at 3.43 Å) [NaO₄Br₄ square antiprism]", "Bi1, Bi2 and Bi3": "4 O at 2.22 to 2.25 Å and 4 Br at 3.41 to 3.52 Å [more Br from 4.19 Å]", "O": "3 Bi (1 at 2.22, 1 at 2.24 and 1 at 2.25 Å) and 1 Na at 2.38 Å", "Br1 and Br2": "2 Na at 3.36 to 3.43 Å and 6 Bi at 3.41 to 3.52 Å"}, "shortest_distances_of_other_pairs_Å": {"Bi–Bi": 3.56, "Na–Bi": 3.61}, "lowest_mixture_of_other_formulas": [{"formula": "Bi24O31Br10", "space_group": "P1", "share_of_atoms": 0.5, "formation_energy_eV_per_atom": -1.3, "structure_is_from": "the Materials Project"}, {"formula": "Bi5O7Br", "space_group": "Cmce", "share_of_atoms": 0.3, "formation_energy_eV_per_atom": -1.299, "structure_is_from": "the Materials Project"}, {"formula": "NaBr", "space_group": "Fm-3m", "share_of_atoms": 0.2, "formation_energy_eV_per_atom": -1.807, "structure_is_from": "the Materials Project"}], "energy_above_that_mixture_meV_per_atom": -27}, "notes_on_the_results": {"notes": ["Through its 4 O and 4 Br, Na shares faces with 5 Bi, edges with 8 Bi, and corners with 4 Na and 4 Bi. Through its 4 O and 4 Br, Bi1 shares faces with 1 Na and 4 Bi, edges with 2 Na and 6 Bi, and corners with 4 Na and 4 Bi. Through its 4 O and 4 Br, Bi2 shares faces with 4 Na and 1 Bi, edges with 8 Bi, and corners with 8 Bi. Through its 4 O and 4 Br, Bi3 shares faces with 5 Bi, edges with 6 Na and 2 Bi, and corners with 8 Bi.", "No moments survive from a start with parallel spins.", "The band gap is indirect, from a point near k = (0.49, 0.38, 1) to the zone-boundary point k = (0, 0, 1). The least direct gap lies at the zone-boundary point k = (0, 0, 1). Here k is in the reciprocal axes of the conventional cell.", "Without spin–orbit coupling, a wide gap in r²SCAN of an oxide of Bi is typically within about 10% of the measured edge of absorption."]}, "run_times": {"relaxation_and_ground_state": ["The learned potential PET-MAD, first guess at the structure, which DFT may not use (10 atoms): 9 s on 4 vCPUs (AMD EPYC).", "r²SCAN single point, 2 runs (10 atoms): 7 s (36 k-points) and 13 s (48 k-points, spin-polarised) on 4 vCPUs (AMD EPYC).", "r²SCAN relaxation (10 atoms, 48 k-points, 6 steps): 20 s on 4 vCPUs (AMD EPYC).", "r²SCAN relaxation (10 atoms, 200 k-points, 2 steps): 10 s on 16 vCPUs (AMD EPYC).", "r²SCAN single point with band energies, 3 runs (10 atoms, 48 k-points): from 9 s (bands at 14 k-points) to 20 s (bands at 59 k-points) on 4 vCPUs (AMD EPYC), summing to 41 s.", "r²SCAN+SOC single point with band energies (10 atoms, 36 k-points, bands at 10 k-points): 18 s on 4 vCPUs (AMD EPYC).", "r²SCAN+SOC single point with band energies (10 atoms, 36 k-points, with a search for the band edges over many further k-points): 12 s on 16 vCPUs (AMD EPYC).", "Together these used 13 vCPU-minutes."]}}